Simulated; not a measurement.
{"material": "NiSb on GaAs(001)", "family": "semiconductors under one contact", "design": {"semiconductor": "GaAs", "face": "(001)", "contact": "NiSb"}, "name": "NiSb on GaAs(001)", "semiconductor": "GaAs", "semiconductor_face": "(001)", "contact": "NiSb", "contact_structure": "NiAs type", "contact_space_group": "P6_3/mmc", "spin": "none, so any magnetic order is left out", "terminating_element": null, "segregated_element": null, "method": "Periodic cells of alternating semiconductor and contact, each with two interfaces and its own orientation of the contact, which takes the strain. The learned potential PET-MAD chose each cell's endings and arrangement. Our DFT code then relaxed all but the semiconductor's middle in r²SCAN (PAW, 480 eV). A barrier joins r²SCAN's Fermi level to the bulk's HSE06 band edges through the electrostatic potential in that middle, with spin–orbit coupling in the valence edge. It and the interface energy are means of the cell's two interfaces. The interface energy is against the bulk semiconductor and the strained contact, whose strain energy is the learned potential's, at the chemical potentials given, which are in the middle of any range that is left free, and against the pure element for any added atoms. That with no reservoir has each cell at the potentials that favour it least, of those that the two crystals allow. A relaxation has settled once its forces are under 0.12 eV/Å and the next step promises under 0.03 eV, or once they are under 0.35 eV/Å and two steps have gained under 0.03 eV.", "check_against_measurements": {"summary": "The calculated electron barriers were compared with 84 published values, for cleanly laid metals and a few silicides on 16 semiconductors, and their difference between two semiconductors under one contact was 0.42 eV off (root mean square), or 0.38 eV without two partly finished cases. Diamond, SiC, GaN and ZnO were then set aside, as their barriers had been 0.6 to 1.2 eV off in separate checks of changing the contact, and on the other eleven it was 0.30 eV off, against 0.58 eV for predicting none, with barriers that were 0.16 eV too low on average, and nearly 0.4 eV on ZnS, ZnTe and CdTe. The difference between two contacts on one III–V crystal was worse than predicting none, and so was that between two nitrides or other such compounds on Si or Ge. On Ge, counting a later comparison, six of the seven contacts that were calculated under 0.35 eV measure 0.49 to 0.60. The ordered alloys, InAs, GaSb, AlSb, AlP, BP, BAs, BeTe, CdSe, the polar faces of CdS, compound contacts on any of these but Si and Ge, hole barriers, interface energies and the effect of changing the face are unchecked.", "properties": {"electron barrier": {"bar": "missed, with an error in a change of 0.42 eV, against a bar of 0.40 and 1.50 for predicting no change, once two partly finished cases are counted", "least_change_taken_as_resolved": "0.45 eV"}}, "failed": {"a barrier's change between two contacts on one III–V crystal": "an error in a change of 0.22 eV, against a bar of 0.40 and 0.17 for predicting no change", "a barrier's change between two nitrides or other such compounds on Si or Ge": "an error in a change of 0.36 eV, against a bar of 0.40 and 0.26 for predicting no change"}}, "notes": ["with one cell, the barrier is that of the arrangement found, and another search could give a different one", "arsenic's chemical potential is against its layers as r²SCAN relaxed them, which lie much further apart than in grey arsenic", "every interface is clean and at 0 K; the search lets the outer 3 to 4 Å of each crystal mix, which for a reactive metal can take up most or all of the contact, as that may be only 11 Å thick", "the search is short and can miss the lowest arrangement, and the barriers have no image lowering or band bending", "the k-mesh is shifted to leave out the zone's centre, so states at a band's very edge aren't sampled; a negative barrier means that the Fermi level lies in the band, and its size is rough", "VASP supplied the band edges' small steps from the k-mesh to the true extrema, and the spin–orbit shift"], "electron_barrier_eV": 0.87, "hole_barrier_eV": 0.36, "hse06_band_gap_eV": 1.23, "interface_energy_J_per_m2": 0.91, "interface_energy_with_no_reservoir_J_per_m2": 1.22, "values_are": "means over the cells", "cells_without_a_result": 0, "barrier_standard_error_eV": 0.14, "barrier_standard_error_is": "from the 0.14 eV by which such a contact's cells usually scatter", "chemical_potentials_against_the_elements_eV": {"Ga": -0.45, "As": -0.45, "Ni": -0.25, "Sb": -0.25}, "cells": [{"contact_face": "(10-11)", "contact_strains_percent": [2.0, -2.2], "area_angstrom2": 96.5, "formula": "As42Ga48Ni36Sb40", "electron_barrier_eV": 0.87, "hole_barrier_eV": 0.36, "interface_energy_J_per_m2": 0.91, "k_mesh": [4, 2, 1], "largest_force_eV_per_angstrom": 0.043, "relaxation_settled": true, "thickest_mixed_layer_angstrom": 0.0, "contact_atoms": 76, "contact_atoms_over_3.6_angstrom_from_the_semiconductors": 58, "structure_from_the_learned_potential": {"lattice_angstrom": [[8.019, 0.0, 0.0], [0.0, 12.029, 0.0], [-2.489, 1.211, 35.881]], "species": ["Sb", "Sb", "Sb", "Sb", "Sb", "Ni", "Ni", "Sb", "Ni", "Ni", "Sb", "Sb", "Ni", "Ni", "Ni", "Ni", "Ni", "Ni", "Sb", "Sb", "Ni", "Ni", "Sb", "Sb", "Sb", "Sb", "Sb", "Sb", "Ga", "Ga", "Ga", "Ga", "Ga", "Ga", "As", "As", "As", "As", "As", "As", "Ga", "Ga", "Ga", "Ga", "Ga", "Ga", "As", "As", "As", "As", "As", "As", "Ga", "Ga", "Ga", "Ga", "Ga", "Ga", "As", "As", "As", "As", "As", "As", "Ga", "Ga", "Ga", "Ga", "Ga", "Ga", "As", "As", "As", "As", "As", "As", "Ga", "Ga", "Ga", "Ga", "Ga", "Ga", "As", "As", "As", "As", "As", "As", "Ga", "Ga", "Ga", "Ga", "Ga", "Ga", "As", "As", "As", "As", "As", "As", "Ga", "Ga", "Ga", "Ga", "Ga", "Ga", "As", "As", "As", "As", "As", "As", "Ga", "Ga", "Ga", "Ga", "Ga", "Ga", "Sb", "Sb", "Sb", "Sb", "Ni", "Ni", "Sb", "Sb", "Sb", "Sb", "Ni", "Ni", "Ni", "Ni", "Ni", "Ni", "Sb", "Sb", "Sb", "Sb", "Ni", "Ni", "Ni", "Ni", "Sb", "Sb", "Sb", "Sb", "Ni", "Ni", "Ni", "Ni", "Sb", "Sb", "Sb", "Sb", "Ni", "Ni", "Ni", "Ni", "Sb", "Sb", "Sb", "Sb", "Ni", "Ni", "Ni", "Ni"], "cartesian_positions_angstrom": [[6.01, 6.475, -15.37], [1.999, 6.474, -15.37], [-0.007, 0.443, -15.303], [4.002, 0.439, -15.296], [4.002, 3.744, -15.037], [4.005, 8.137, -15.166], [-0.004, 8.128, -15.167], [-0.008, 3.758, -15.035], [6.002, 2.093, -15.126], [2.002, 2.093, -15.125], [6.01, 9.769, -14.894], [1.998, 9.769, -14.893], [4.005, 6.052, -13.757], [-0.004, 6.073, -13.716], [6.017, 0.048, -13.664], [1.988, 0.047, -13.664], [4.012, 3.819, -12.588], [0.004, 3.866, -12.565], [8.017, 8.365, -12.563], [4.008, 8.339, -12.561], [6.015, 9.896, -12.348], [2.001, 9.896, -12.348], [6.069, 2.293, -12.353], [1.956, 2.292, -12.354], [6.005, 5.418, -12.18], [2.014, 5.42, -12.179], [4.005, 11.482, -11.972], [8.015, 11.516, -11.944], [2.035, 10.043, -10.025], [5.976, 10.044, -10.026], [5.265, 2.006, -9.772], [2.761, 2.005, -9.776], [5.263, 5.992, -9.692], [2.758, 5.99, -9.692], [5.999, 8.046, -8.564], [2.024, 8.044, -8.564], [2.021, 12.012, -8.552], [6.004, 12.012, -8.552], [5.974, 3.988, -8.478], [2.05, 3.984, -8.48], [0.001, 8.016, -7.132], [0.001, 0.014, -7.129], [0.001, 4.0, -7.125], [4.011, 8.079, -7.087], [4.012, 11.977, -7.09], [4.011, 3.993, -7.006], [4.01, 1.964, -5.652], [4.01, 6.042, -5.668], [4.01, 10.025, -5.637], [8.02, 2.002, -5.684], [8.02, 6.014, -5.696], [8.02, 10.026, -5.698], [6.015, 10.024, -4.253], [6.015, 2.005, -4.253], [6.015, 6.015, -4.253], [2.005, 10.024, -4.253], [2.005, 2.005, -4.253], [2.005, 6.015, -4.253], [6.015, 0.0, -2.835], [6.015, 4.01, -2.835], [6.015, 8.019, -2.835], [2.005, 12.029, -2.835], [2.005, 4.01, -2.835], [2.005, 8.019, -2.835], [0.0, 8.019, -1.418], [0.0, 0.0, -1.418], [0.0, 4.01, -1.418], [4.01, 8.019, -1.418], [4.01, 0.0, -1.418], [4.01, 4.01, -1.418], [0.0, 10.024, 0.0], [0.0, 2.005, 0.0], [0.0, 6.015, 0.0], [4.01, 10.024, 0.0], [4.01, 2.005, 0.0], [4.01, 6.015, 0.0], [2.005, 6.015, 1.418], [2.005, 10.024, 1.418], [2.005, 2.005, 1.418], [6.015, 6.015, 1.418], [6.015, 10.024, 1.418], [6.015, 2.005, 1.418], [2.005, 8.019, 2.835], [2.005, 12.029, 2.835], [2.005, 4.01, 2.835], [6.015, 8.019, 2.835], [6.015, 12.029, 2.835], [6.015, 4.01, 2.835], [4.01, 4.01, 4.253], [4.01, 8.019, 4.253], [4.01, 0.0, 4.253], [8.019, 4.01, 4.253], [8.019, 8.019, 4.253], [8.019, 0.0, 4.253], [3.93, 6.004, 5.629], [4.058, 10.027, 5.694], [4.034, 2.011, 5.693], [7.94, 6.004, 5.629], [8.068, 10.027, 5.695], [8.044, 2.011, 5.693], [5.92, 5.979, 7.024], [1.911, 5.979, 7.024], [6.073, 10.014, 7.133], [2.064, 10.014, 7.132], [6.045, 2.053, 7.134], [2.036, 2.053, 7.134], [5.893, 7.956, 8.478], [1.883, 7.956, 8.478], [6.341, 0.03, 8.557], [2.331, 0.03, 8.557], [5.866, 4.057, 8.551], [1.856, 4.057, 8.551], [3.873, 7.2, 9.674], [7.883, 7.2, 9.674], [7.837, 4.679, 9.927], [3.827, 4.679, 9.926], [4.417, 0.27, 9.998], [0.407, 0.27, 9.999], [1.427, 2.231, 11.854], [5.437, 2.231, 11.854], [3.549, 8.352, 12.051], [7.559, 8.352, 12.051], [7.521, 3.833, 12.203], [3.512, 3.833, 12.203], [3.516, 11.439, 12.392], [7.526, 11.439, 12.392], [1.532, 5.375, 12.484], [5.542, 5.376, 12.482], [5.54, 9.91, 12.452], [1.531, 9.91, 12.452], [7.504, 1.691, 13.585], [3.495, 1.691, 13.585], [5.536, 7.687, 13.604], [1.527, 7.686, 13.604], [7.514, 3.984, 14.801], [3.504, 3.984, 14.801], [1.519, 10.0, 14.936], [5.529, 10.0, 14.936], [7.54, 11.674, 15.08], [3.531, 11.674, 15.08], [1.502, 5.621, 15.072], [5.512, 5.62, 15.07], [5.518, 1.293, 15.233], [1.508, 1.293, 15.233], [7.53, 7.284, 15.254], [3.52, 7.285, 15.254], [1.502, 3.536, 16.479], [5.512, 3.538, 16.479], [3.525, 9.568, 16.503], [7.535, 9.568, 16.503], [7.525, 11.865, 17.682], [3.516, 11.865, 17.682], [1.514, 5.84, 17.656], [5.524, 5.842, 17.652], [1.511, 1.472, 17.91], [5.521, 1.473, 17.908], [3.522, 7.481, 17.888], [7.531, 7.481, 17.888], [7.522, 3.1, 18.125], [3.511, 3.1, 18.125], [1.518, 9.127, 18.133], [5.528, 9.128, 18.13], [3.52, 5.393, 19.284], [7.525, 5.393, 19.284], [5.523, 11.433, 19.326], [1.513, 11.434, 19.326]]}, "structure_relaxed_in_r2scan": {"lattice_angstrom": [[8.019, 0.0, 0.0], [0.0, 12.029, 0.0], [-2.485, 1.164, 35.893]], "species": ["Sb", "Sb", "Sb", "Sb", "Sb", "Ni", "Ni", "Sb", "Ni", "Ni", "Sb", "Sb", "Ni", "Ni", "Ni", "Ni", "Ni", "Ni", "Sb", "Sb", "Ni", "Ni", "Sb", "Sb", "Sb", "Sb", "Sb", "Sb", "Ga", "Ga", "Ga", "Ga", "Ga", "Ga", "As", "As", "As", "As", "As", "As", "Ga", "Ga", "Ga", "Ga", "Ga", "Ga", "As", "As", "As", "As", "As", "As", "Ga", "Ga", "Ga", "Ga", "Ga", "Ga", "As", "As", "As", "As", "As", "As", "Ga", "Ga", "Ga", "Ga", "Ga", "Ga", "As", "As", "As", "As", "As", "As", "Ga", "Ga", "Ga", "Ga", "Ga", "Ga", "As", "As", "As", "As", "As", "As", "Ga", "Ga", "Ga", "Ga", "Ga", "Ga", "As", "As", "As", "As", "As", "As", "Ga", "Ga", "Ga", "Ga", "Ga", "Ga", "As", "As", "As", "As", "As", "As", "Ga", "Ga", "Ga", "Ga", "Ga", "Ga", "Sb", "Sb", "Sb", "Sb", "Ni", "Ni", "Sb", "Sb", "Sb", "Sb", "Ni", "Ni", "Ni", "Ni", "Ni", "Ni", "Sb", "Sb", "Sb", "Sb", "Ni", "Ni", "Ni", "Ni", "Sb", "Sb", "Sb", "Sb", "Ni", "Ni", "Ni", "Ni", "Sb", "Sb", "Sb", "Sb", "Ni", "Ni", "Ni", "Ni", "Sb", "Sb", "Sb", "Sb", "Ni", "Ni", "Ni", "Ni"], "cartesian_positions_angstrom": [[6.015, 6.5, -15.372], [2.0, 6.5, -15.371], [-0.005, 0.47, -15.318], [4.005, 0.468, -15.325], [4.004, 3.757, -15.07], [4.006, 8.149, -15.181], [-0.003, 8.143, -15.17], [-0.006, 3.763, -15.04], [6.011, 2.116, -15.134], [2.006, 2.116, -15.135], [6.013, 9.795, -14.91], [2.0, 9.795, -14.91], [4.009, 6.057, -13.792], [-0.001, 6.063, -13.75], [6.015, 0.061, -13.667], [1.997, 0.06, -13.668], [4.004, 3.827, -12.639], [-0.005, 3.854, -12.566], [8.018, 8.327, -12.539], [4.008, 8.311, -12.549], [6.016, 9.889, -12.364], [2.005, 9.889, -12.364], [6.043, 2.304, -12.342], [1.966, 2.302, -12.342], [6.0, 5.41, -12.199], [2.012, 5.409, -12.199], [4.009, 11.459, -12.018], [8.019, 11.482, -12.001], [2.033, 10.047, -10.032], [5.98, 10.047, -10.033], [5.258, 2.003, -9.75], [2.765, 2.004, -9.755], [5.253, 5.984, -9.692], [2.764, 5.984, -9.693], [6.006, 8.044, -8.57], [2.014, 8.044, -8.569], [2.012, 12.013, -8.538], [6.011, 12.012, -8.538], [5.988, 3.985, -8.476], [2.034, 3.984, -8.475], [0.0, 8.014, -7.129], [0.001, 0.01, -7.112], [0.001, 4.003, -7.116], [4.011, 8.076, -7.098], [4.011, 11.974, -7.087], [4.011, 3.988, -7.01], [4.01, 1.961, -5.651], [4.01, 6.043, -5.671], [4.01, 10.02, -5.639], [8.02, 2.007, -5.68], [8.02, 6.013, -5.692], [8.02, 10.022, -5.696], [6.015, 10.024, -4.253], [6.015, 2.005, -4.253], [6.015, 6.015, -4.253], [2.005, 10.024, -4.253], [2.005, 2.005, -4.253], [2.005, 6.015, -4.253], [6.015, 0.0, -2.835], [6.015, 4.01, -2.835], [6.015, 8.019, -2.835], [2.005, 12.029, -2.835], [2.005, 4.01, -2.835], [2.005, 8.019, -2.835], [0.0, 8.019, -1.418], [0.0, 0.0, -1.418], [0.0, 4.01, -1.418], [4.01, 8.019, -1.418], [4.01, 0.0, -1.418], [4.01, 4.01, -1.418], [0.0, 10.024, 0.0], [0.0, 2.005, 0.0], [0.0, 6.015, 0.0], [4.01, 10.024, 0.0], [4.01, 2.005, 0.0], [4.01, 6.015, 0.0], [2.005, 6.015, 1.418], [2.005, 10.024, 1.418], [2.005, 2.005, 1.418], [6.015, 6.015, 1.418], [6.015, 10.024, 1.418], [6.015, 2.005, 1.418], [2.005, 8.019, 2.835], [2.005, 12.029, 2.835], [2.005, 4.01, 2.835], [6.015, 8.019, 2.835], [6.015, 12.029, 2.835], [6.015, 4.01, 2.835], [4.01, 4.01, 4.253], [4.01, 8.019, 4.253], [4.01, 0.0, 4.253], [8.019, 4.01, 4.253], [8.019, 8.019, 4.253], [8.019, 0.0, 4.253], [3.929, 6.009, 5.628], [4.05, 10.03, 5.687], [4.035, 2.012, 5.695], [7.939, 6.009, 5.628], [8.06, 10.03, 5.687], [8.044, 2.012, 5.695], [5.919, 5.995, 7.026], [1.909, 5.995, 7.026], [6.064, 10.016, 7.114], [2.054, 10.017, 7.115], [6.045, 2.056, 7.134], [2.035, 2.056, 7.134], [5.888, 7.984, 8.477], [1.878, 7.984, 8.478], [6.318, 0.022, 8.542], [2.31, 0.024, 8.543], [5.858, 4.066, 8.55], [1.848, 4.066, 8.55], [3.87, 7.188, 9.661], [7.879, 7.189, 9.661], [7.826, 4.655, 9.956], [3.816, 4.654, 9.957], [4.396, 0.293, 9.99], [0.384, 0.288, 9.987], [1.435, 2.255, 11.876], [5.443, 2.255, 11.875], [3.549, 8.366, 12.058], [7.558, 8.366, 12.058], [7.516, 3.823, 12.255], [3.507, 3.824, 12.256], [3.524, 11.443, 12.389], [7.536, 11.444, 12.388], [1.522, 5.402, 12.444], [5.532, 5.404, 12.443], [5.543, 9.907, 12.472], [1.534, 9.903, 12.472], [7.53, 1.679, 13.618], [3.518, 1.679, 13.617], [5.539, 7.683, 13.613], [1.529, 7.679, 13.611], [7.526, 3.977, 14.825], [3.518, 3.977, 14.826], [1.517, 9.998, 14.945], [5.527, 9.998, 14.946], [7.531, 11.656, 15.104], [3.522, 11.655, 15.104], [1.522, 5.622, 15.083], [5.531, 5.623, 15.085], [5.527, 1.272, 15.249], [1.517, 1.271, 15.251], [7.538, 7.275, 15.244], [3.53, 7.275, 15.244], [1.506, 3.526, 16.489], [5.516, 3.524, 16.49], [3.532, 9.552, 16.518], [7.542, 9.553, 16.518], [7.532, 11.841, 17.704], [3.523, 11.841, 17.704], [1.519, 5.83, 17.666], [5.529, 5.826, 17.67], [1.524, 1.454, 17.898], [5.534, 1.455, 17.902], [3.524, 7.469, 17.899], [7.535, 7.469, 17.898], [7.53, 3.088, 18.122], [3.52, 3.088, 18.122], [1.524, 9.13, 18.123], [5.534, 9.128, 18.123], [3.523, 5.372, 19.271], [7.53, 5.373, 19.271], [5.529, 11.422, 19.35], [1.52, 11.422, 19.345]]}}], "notes_on_the_results": {"notes": ["the search could add or remove atoms at the chemical potentials given, as if from a reservoir, and the interface energy includes what that gained; had the two crystals been their only source, with pure elements left over, the same cells would give 1.22 J/m², or less if those elements reacted in turn", "the calculated gap is 0.2 to 0.4 eV narrower than the measured one"]}, "run_times": ["structure search with the learned potential PET-MAD (166 atoms): 924 s on 16 vCPUs (AMD EPYC).", "r²SCAN relaxation in our DFT code (166 atoms): 355 s on 16 vCPUs (AMD EPYC).", "r²SCAN single point in our DFT code (166 atoms): 380 s on 60 vCPUs (Intel Xeon)."]}